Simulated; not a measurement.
{"formula": "Mn2Cu", "space_group": "P-1", "property": "electric field gradients and quadrupole couplings", "method": {"name": "r²SCAN", "program": "dft", "known_error": "In our tests on 74 crystals, none a known magnet or with a U, 83 quadrupole couplings lay typically 10% from the measured ones, but small ones can be far off, and in four salts with nearly degenerate d orbitals Fe's Mössbauer splittings were mostly 1.6 to 3 times too large."}, "notes": ["The gradients are for atoms at rest. Vzz is the tensor's principal value of largest size. A coupling is the size of eQVzz/h, for the isotope's tabulated quadrupole moment Q (Stone, IAEA, INDC(NDS)-0833, 2021). A site's number counts its element's sites in the structure's order.", "The gradients are those of the magnetic state, whose order, uneven filling of the orbitals or slight distortion can give a site a gradient or an asymmetry that the structure's symmetry forbids. Where it makes a site's atoms differ, the largest is given. An NQR line leaves out the hyperfine field of that order, which would split it.", "The remaining notes are on the crystal's structure and ground state.", "r²SCAN can give a metal moments that are too large, or that the real one lacks, and can choose the wrong order.", "r²SCAN's large moments on Mn made several metals' volumes over 5% too large in our tests."], "caution": "Some of these results are doubtful; see the notes after them.", "values": {"sites": {"Mn1": {"Vzz_1e21_V_per_m2": -1.07, "asymmetry": 0.92, "isotope": "55Mn", "quadrupole_coupling_size_MHz": 8.54, "highest_NQR_line_MHz": 2.29}, "Mn2": {"Vzz_1e21_V_per_m2": -1.18, "asymmetry": 0.75, "isotope": "55Mn", "quadrupole_coupling_size_MHz": 9.44, "highest_NQR_line_MHz": 2.6}, "Cu": {"Vzz_1e21_V_per_m2": -1.84, "asymmetry": 0.23, "Vzz_axis": "towards a neighbouring Mn", "isotope": "63Cu", "quadrupole_coupling_size_MHz": 9.8, "highest_NQR_line_MHz": 4.94}}}, "structure": {"cell": {"a": 4.465, "b": 4.619, "c": 4.901, "alpha": 94.09, "beta": 109.41, "gamma": 118.88}, "sites": [["Mn", "2i", 0.053, 0.4067, 0.2454], ["Mn", "2i", 0.2863, 0.2559, 0.761], ["Cu", "2i", 0.3957, 0.0823, 0.2627]], "relaxed_in": "r²SCAN", "starting_structure": "a calculated one from the Alexandria database"}, "ground_state": {"method": "r²SCAN", "program": "dft", "energy_above_hull_meV_per_atom": 55, "magnetic_order": "antiferromagnetic"}, "notes_on_the_results": {"notes": ["By Löwdin's projections, Cu's d orbitals hold 9.72 electrons, and dxy + dx²−y² − (dxz + dyz)/2 − dz² is +0.01, with z along the axis of Vzz. These counts move charge from anions to cations, so they compare only between sites with like neighbours, and to about 0.03 electron. A positive imbalance makes Vzz more positive, but uneven p orbitals, which aren't counted, often outweigh it.", "At Mn1 and Mn2, a coarser mesh of k-points may change the gradient by up to a quarter, or by 0.04 × 10²¹ V/m² where it is small.", "Where the asymmetry is near 1, Vzz's sign and axis say little.", "The remaining notes are on the crystal's structure and ground state.", "The crystal's relaxation began in space group C2/c with 6 atoms in the primitive cell, and didn't keep that symmetry.", "The crystal lies 55 meV per atom above another structure of this formula, one from our own calculations in space group I4/mmm.", "A non-collinear magnetic order, of which none was calculated, is likely to be lower."]}, "run_times": {"this_property": ["r²SCAN single point with electric field gradients, 2 runs (12 atoms, spin-polarised): 1.9 min (605 k-points) and 2.1 min (1,176 k-points) on 16 vCPUs (Intel Xeon).", "r²SCAN single point (12 atoms, 605 k-points, spin-polarised): 3.2 min on 16 vCPUs (Intel Xeon).", "Together these used 1.9 vCPU-hours."]}}